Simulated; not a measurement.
{"formula": "Cs3Sb2I6Br3", "space_group": "P-3m1", "property": "orbital make-up of the electronic states", "method": {"name": "r²SCAN+rVV10, with Löwdin's projections of the states", "program": "our DFT code", "known_error": "In our tests on 61 crystals, our DFT code and VASP agreed within 0.05 eV on a centre and 1 point on a share nine times in ten, but another choice of orbitals often changes a share by 10 to 60% of itself, and typically moves a centre by 0.1 eV, or by 0.3 for an early metal's d and 0.7 for a metal's p."}, "notes": ["Our DFT code projects the states on free atoms' orbitals, made orthogonal by Löwdin's method, and our own script averages over energy, so counts and shares are approximate.", "A shell's centre is the mean energy of the middle 80% of its filled states, over all its element's atoms, and its marks are the means around their 10% and 90% points. Its count includes its share of the bonds, so a formally empty shell has one too.", "Energies are from the valence-band top, and states are counted down to −17 eV. A shell may have gaps between its marks, so its centre is a mean and needn't be a level. Weight in a distant band can pull a mark far out, and the centre too.", "The shares of the highest filled and the lowest empty state are means over any states that are degenerate with them. Those within 0.3 eV can differ, since a flatter band nearby can outweigh that state.", "The rest of the states lies in shells that aren't named, such as most elements' outer s, or in no orbital, as between the atoms. Most metals' empty p shells aren't projected on, so their neighbours' counts and shares take in part of that weight.", "The empty d shell of Cs isn't projected on, so the other atoms' shares take in part of that weight.", "These states are calculated without spin–orbit coupling, which would split Br 4p, Cs 5p, I 5p and Sb 5p.", "The remaining notes are on the crystal's structure and ground state.", "The gap of a halide in r²SCAN+rVV10 is typically 25 to 35% too narrow, by our tests.", "With spin–orbit coupling a gap in r²SCAN+rVV10 is usually too narrow, so it needn't be nearer the real one than the gap without."], "values": {"filled_shells": {"Cs 5p": {"electrons_per_atom": 6.0, "centre_eV": -7.92, "lower_mark_eV": -8.0, "upper_mark_eV": -7.9}, "Sb 5s": {"electrons_per_atom": 1.9, "centre_eV": -8.28, "lower_mark_eV": -12.6, "upper_mark_eV": -0.9}, "Sb 5p": {"electrons_per_atom": 2.4, "centre_eV": null, "lower_mark_eV": null, "upper_mark_eV": -2.2}, "I 5p": {"electrons_per_atom": 5.4, "centre_eV": -1.81, "lower_mark_eV": -3.6, "upper_mark_eV": -0.8}, "Br 4p": {"electrons_per_atom": 5.5, "centre_eV": -2.3, "lower_mark_eV": -4.2, "upper_mark_eV": -1.3}}, "shares_within_0.3_eV_of_the_valence_band_top_percent": {"I 5p": 54, "Br 4p": 22, "Sb 5s": 19, "Sb 5p": 3, "the rest": 1}, "shares_within_0.3_eV_of_the_conduction_band_bottom_percent": {"Sb 5p": 61, "I 5p": 25, "Sb 5s": 2, "Br 4p": 1, "the rest": 11}, "shares_of_the_highest_filled_state_percent": {"I 5p": 57, "Sb 5s": 21, "Br 4p": 21, "Sb 5p": 1, "the rest": 1}, "shares_of_the_lowest_empty_state_percent": {"Sb 5p": 61, "I 5p": 24, "Sb 5s": 3, "the rest": 12}}, "structure": {"cell": {"a": 8.232, "c": 10.05}, "sites": [["Cs", "1a", 0, 0, 0], ["Cs", "2d", "1/3", "2/3", 0.3143], ["Sb", "2d", "1/3", "2/3", 0.8245], ["I", "6i", 0.165, 0.835, 0.6673], ["Br", "3e", 0.5, 0, 0]], "relaxed_in": "r²SCAN+rVV10", "starting_structure": "a calculated one, made by putting other elements into a structure from the Materials Project or the Crystallography Open Database and relaxing it with the learned potential PET-OMat"}, "ground_state": {"method": "r²SCAN+rVV10", "program": "our DFT code", "energy_above_hull_meV_per_atom": 4, "magnetic_order": "none"}, "notes_on_the_results": {"notes": ["Part of Sb 5p lies far down, among the s bands, which pull its lower mark down to −11.2 eV, and can pull its centre too, which comes out at −4.34 eV, so neither is given as a value.", "The highest energy at which Cs 5p holds most of the states is −7.83 eV, and the next band begins 3.25 eV above that."]}, "run_times": {"this_property": ["Our DFT code, r²SCAN+rVV10 single point with density of states (14 atoms, 48 k-points, 384-point k-mesh for the density of states): 46 s on 16 vCPUs (Intel Xeon)."]}}